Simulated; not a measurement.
{"series": "Interstitial Cl at the dislocations of ZnTe", "what_changes": "the dislocation", "about": "These values are gathered from the members' own records, and the series may have further members that aren't given here. A pair of members is compared in the methods that have both. The methods disagree on it if two put it in opposite orders, each by more than any stated margin, and it's otherwise too close to tell if one is within that margin. Signs are counted likewise. A percentage is null where the mean size is within the margin. Agreement between methods doesn't show that they're right.", "quantities": [{"quantity": "the binding energy at the best place found, with the Fermi level at mid-gap unless a note says otherwise, in eV (positive for attraction)", "methods_and_checks": ["Plane-wave PAW DFT, on periodic arrays of dislocations 1 to 4 nm apart. r²SCAN relaxed the structures, and the other methods are single points. This kind of calculation missed its small check against measurements. In Si, r²SCAN binds neutral O 44% and neutral B 90% more strongly than measured, and neutral Au 53% more weakly, though measurements average over sites. A weaker check of sites, mostly against images of nitride alloys, passed with 9 of 10: in eight cases in GaN, AlN and diamond (four from one experiment) r²SCAN puts the solute on the observed side of the core, as its size alone would, and in GaN it picks the dislocation that gathers more Al, but not the one that gathers more Mg. Binding energies in other hosts, and the charge levels, are unchecked."], "members": [{"member": "30° Shockley partial (Te core)", "note": "Its charge is +1 at the core and −1 in the perfect crystal. Its record lists doubts.", "r²SCAN": 1.62, "HSE06": 1.79, "dielectric-dependent r²SCAN hybrid": 1.63}, {"member": "30° Shockley partial (Zn core)", "note": "Its charge is −1 at the core and −1 in the perfect crystal. Its record lists doubts.", "r²SCAN": 2.12, "HSE06": 2.1, "dielectric-dependent r²SCAN hybrid": 2.15}, {"member": "perfect screw dislocation (glide set)", "note": "Its charge is 0 at the core and −1 in the perfect crystal. Its record lists doubts.", "r²SCAN": 1.99, "HSE06": 1.97, "dielectric-dependent r²SCAN hybrid": 1.97}], "agreement": {"margin": 0.03, "all methods": {"on_each_member's_sign": {"agree": 3, "disagree": 0}, "on_each_pair's_order": {"agree": 3, "disagree": 0}}, "HSE06 against r²SCAN": {"on_each_member's_sign": {"agree": 3, "disagree": 0}, "on_each_pair's_order": {"agree": 3, "disagree": 0}, "mean_difference": 0.0433, "mean_absolute_difference_as_percent_of_the_mean_size": 3.7, "mean_absolute_difference_in_changes_between_members_as_percent_of_their_mean_size": 38.0}, "dielectric-dependent r²SCAN hybrid against r²SCAN": {"on_each_member's_sign": {"agree": 3, "disagree": 0}, "on_each_pair's_order": {"agree": 3, "disagree": 0}, "mean_difference": 0.00667, "mean_absolute_difference_as_percent_of_the_mean_size": 1.0, "mean_absolute_difference_in_changes_between_members_as_percent_of_their_mean_size": 10.0}}}]}